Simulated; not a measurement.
{"formula": "AgScSnS3", "space_group": "Cmcm", "property": "infrared spectrum", "method": {"name": "r²SCAN, from the harmonic vibrations at Γ and the Born charges", "program": "dft", "known_error": "In our tests of r²SCAN on 200 measured infrared and Raman lines of 41 crystals, half of the frequencies were within 1.6% and nine in ten within 7%, soft ones worst, but no intensity was compared with a measurement."}, "notes": ["By symmetry, the optical modes are 5Ag + 4B1g + B2g + 5B3g, seen in Raman spectra alone; 6B1u + 6B2u + 4B3u, seen in infrared spectra alone; and 2Au, seen in neither.", "Only a few kinds of bond are examined in naming a mode's motion, so it may also stretch others.", "The lines are at their harmonic, transverse frequencies, and a negative one is imaginary. Stability away from Γ wasn't calculated. Intensities are areas, averaged over directions and for a mole of the formula as it's written. A relative one has the largest as 100, and is null where symmetry forbids the line. Brackets give the direction of the field that is absorbed. Only the main shares of the kinetic energy are given.", "The values leave out spin–orbit coupling.", "The remaining notes are on the crystal's structure and ground state.", "r²SCAN puts Cu's and Ag's filled d levels too high, so such a compound's gap is typically 0.6 to 1.1 eV too narrow, and can close."], "caution": "Some of these results are doubtful; see the notes after them.", "structure": {"cell": {"a": 3.763, "b": 14.116, "c": 10.175}, "sites": [["Ag", "4c", 0, 0.3369, 0.25], ["Sc", "4a", 0, 0, 0], ["Sn", "4c", 0, 0.6721, 0.25], ["S", "4c", 0, 0.0434, 0.25], ["S", "8f", 0, 0.3758, 0.0192]], "relaxed_in": "r²SCAN", "starting_structure": "a calculated one from the Open Quantum Materials Database"}, "values": {"infrared_active_lines": 16, "strongest_line_cm-1": null, "as_calculated_for_the_unstable_structure": {"strongest_line_cm-1": 261, "its_intensity_km_per_mol": 699, "total_intensity_km_per_mol": 3695, "highest_polar_longitudinal_frequency_cm-1": 354, "lines": [{"frequency_cm-1": -31, "symmetry": "B1u (∥ c)", "relative_intensity": 17, "raman_active": false, "kinetic_energy": "Sn 48%, Sc 25%, S 18%"}, {"frequency_cm-1": 40, "symmetry": "B1g", "relative_intensity": null, "raman_active": true, "kinetic_energy": "Ag 97%"}, {"frequency_cm-1": 44, "symmetry": "B3u (∥ a)", "relative_intensity": 0, "raman_active": false, "kinetic_energy": "Ag 66%, S 17%"}, {"frequency_cm-1": 49, "symmetry": "Ag", "relative_intensity": null, "raman_active": true, "kinetic_energy": "Ag 80%, Sn 17%"}, {"frequency_cm-1": 54, "symmetry": "B3g", "relative_intensity": null, "raman_active": true, "kinetic_energy": "Sn 72%, Ag 21%"}, {"frequency_cm-1": 65, "symmetry": "B1g", "relative_intensity": null, "raman_active": true, "kinetic_energy": "Sn 85%"}, {"frequency_cm-1": 67, "symmetry": "Au", "relative_intensity": null, "raman_active": false, "kinetic_energy": "S 54%, Sc 46%"}, {"frequency_cm-1": 72, "symmetry": "B2u (∥ b)", "relative_intensity": 3, "raman_active": false, "kinetic_energy": "Ag 69%, S 16%"}, {"frequency_cm-1": 76, "symmetry": "B3u (∥ a)", "relative_intensity": 0, "raman_active": false, "kinetic_energy": "Sn 50%, S 24%, Sc 21%"}, {"frequency_cm-1": 99, "symmetry": "B1u (∥ c)", "relative_intensity": 13, "raman_active": false, "kinetic_energy": "S 58%, Sc 25%, Sn 17%"}, {"frequency_cm-1": 99, "symmetry": "Ag", "relative_intensity": null, "raman_active": true, "kinetic_energy": "Sn 64%, Ag 20%, S 16%"}, {"frequency_cm-1": 107, "symmetry": "B3g", "relative_intensity": null, "raman_active": true, "kinetic_energy": "Ag 57%, Sn 27%, S 16%"}, {"frequency_cm-1": 117, "symmetry": "B2u (∥ b)", "relative_intensity": 3, "raman_active": false, "kinetic_energy": "S 39%, Sn 36%, Sc 25%"}, {"frequency_cm-1": 127, "symmetry": "B1u (∥ c)", "relative_intensity": 10, "raman_active": false, "kinetic_energy": "Sc 44%, Ag 35%, S 19%"}, {"frequency_cm-1": 200, "symmetry": "B2g", "relative_intensity": null, "raman_active": true, "kinetic_energy": "S 100%", "motion": "stretches Sc–S"}, {"frequency_cm-1": 201, "symmetry": "B1g", "relative_intensity": null, "raman_active": true, "kinetic_energy": "S 99%", "motion": "stretches Sc–S"}, {"frequency_cm-1": 207, "symmetry": "B3u (∥ a)", "relative_intensity": 85, "raman_active": false, "kinetic_energy": "S 81%"}, {"frequency_cm-1": 212, "symmetry": "B1g", "relative_intensity": null, "raman_active": true, "kinetic_energy": "S 89%"}, {"frequency_cm-1": 218, "symmetry": "B2u (∥ b)", "relative_intensity": 7, "raman_active": false, "kinetic_energy": "Sc 76%, S 22%", "motion": "stretches Sc–S"}, {"frequency_cm-1": 224, "symmetry": "Au", "relative_intensity": null, "raman_active": false, "kinetic_energy": "Sc 54%, S 46%", "motion": "stretches Sc–S"}, {"frequency_cm-1": 228, "symmetry": "Ag", "relative_intensity": null, "raman_active": true, "kinetic_energy": "S 92%"}, {"frequency_cm-1": 229, "symmetry": "B3u (∥ a)", "relative_intensity": 96, "raman_active": false, "kinetic_energy": "S 52%, Sc 48%", "motion": "stretches Sc–S"}, {"frequency_cm-1": 236, "symmetry": "B3g", "relative_intensity": null, "raman_active": true, "kinetic_energy": "S 94%"}, {"frequency_cm-1": 257, "symmetry": "B2u (∥ b)", "relative_intensity": 58, "raman_active": false, "kinetic_energy": "S 77%, Sn 19%"}, {"frequency_cm-1": 261, "symmetry": "B1u (∥ c)", "relative_intensity": 100, "raman_active": false, "kinetic_energy": "S 45%, Sc 36%, Ag 19%", "motion": "stretches Sc–S and Ag–S"}, {"frequency_cm-1": 276, "symmetry": "Ag", "relative_intensity": null, "raman_active": true, "kinetic_energy": "S 89%"}, {"frequency_cm-1": 287, "symmetry": "B3g", "relative_intensity": null, "raman_active": true, "kinetic_energy": "S 90%", "motion": "stretches Sc–S and Ag–S"}, {"frequency_cm-1": 293, "symmetry": "B2u (∥ b)", "relative_intensity": 60, "raman_active": false, "kinetic_energy": "Sc 56%, S 42%", "motion": "stretches Sc–S"}, {"frequency_cm-1": 298, "symmetry": "Ag", "relative_intensity": null, "raman_active": true, "kinetic_energy": "S 100%", "motion": "stretches Ag–S"}, {"frequency_cm-1": 305, "symmetry": "B1u (∥ c)", "relative_intensity": 51, "raman_active": false, "kinetic_energy": "S 57%, Sc 42%", "motion": "stretches Sc–S"}, {"frequency_cm-1": 324, "symmetry": "B2u (∥ b)", "relative_intensity": 23, "raman_active": false, "kinetic_energy": "S 77%, Sc 22%", "motion": "stretches Ag–S and Sc–S"}, {"frequency_cm-1": 329, "symmetry": "B1u (∥ c)", "relative_intensity": 0, "raman_active": false, "kinetic_energy": "S 78%, Sc 15%", "motion": "stretches Sc–S"}, {"frequency_cm-1": 341, "symmetry": "B3g", "relative_intensity": null, "raman_active": true, "kinetic_energy": "S 93%", "motion": "stretches Sc–S and Ag–S"}]}}, "ground_state": {"method": "r²SCAN", "program": "dft", "energy_above_hull_meV_per_atom": 39, "magnetic_order": "none"}, "notes_on_the_results": {"notes": ["The second strongest line, at 229 cm⁻¹, is 96% as strong as the strongest, so a small error could make them change places. No line or strength counts as a value, since the structure is unstable.", "The Born charges, as means over directions and each element's atoms, are 1.03 for Ag, 4.12 for Sc, 3.25 for Sn and −2.80 for S. A line's dipole needn't follow from the mean Born charges, since their principal values run from 0.68 to 1.46 for Ag, from 2.54 to 5.01 for Sc and from 2.34 to 4.61 for Sn.", "An imaginary frequency means that in r²SCAN the crystal would distort along that vibration. Moving the atoms along the vibration at 31i cm⁻¹ would lower the space group to Cmc2_1."]}, "run_times": {"this_property": ["r²SCAN DFPT Γ-point phonons, permittivity and Born charges with their ground state (12 atoms, 81 k-points, further k-points of its own for the field's response): 43 s on 16 vCPUs (AMD EPYC).", "r²SCAN DFPT Γ-point phonons with their ground state (12 atoms, 270 k-points): 2.3 min on 16 vCPUs (Intel Xeon).", "Together these used 48 vCPU-minutes."]}}